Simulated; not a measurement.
{"formula": "CuInHfS4", "space_group": "Imma", "property": "Seebeck coefficient against doping and temperature", "of": {"carriers": "holes"}, "method": {"name": "Boltzmann equation at a constant relaxation time, on r²SCAN's bands with spin–orbit coupling", "program": "The DFT code and BoltzTraP2 26.3.1", "known_error": "In our tests on 18 doped crystals with gaps under 1 eV in r²SCAN, it missed 76 measured coefficients by 24 μV/K in the median, and nine in ten by under 100."}, "notes": ["BoltzTraP2 interpolated the bands from 189 k-points that symmetry leaves distinct, and misses further points near the edges by about 2 meV.", "The undoped values hang on the gap, and the coefficient above all on the assumption that electrons and holes have the same relaxation time. At 300 K they hold only for a perfect crystal, since a real one's defects can outnumber so few carriers. At 300 K the coefficient can be tens of μV/K off, since the sums count no state over 18 kT from the Fermi level.", "Each mass is that of one parabolic band with as many holes and the same conductivity or Seebeck coefficient. Those are of the holes alone, and count the undoped crystal's own among them.", "The values without an axis are for grains of all orientations side by side.", "While one sign of carrier conducts, the coefficient depends on how the relaxation time changes with energy, and not on its length. The second set of values has scattering in proportion to the density of states, which in doped crystals missed measurements by more, nearly always falling short, and sometimes had the wrong sign.", "Doping only moves the Fermi level in the static crystal's bands, which is crude at 10²¹ per cm³. Phonon drag and polarons are left out, and whether the crystal can be so doped or so heated isn't calculated.", "The remaining notes are on the crystal's structure and ground state.", "r²SCAN puts Cu's and Ag's filled d levels too high, so such a compound's gap is typically 0.6 to 1.1 eV too narrow, and can close."], "caution": "Some of these results are doubtful; see the notes after them.", "values": {"net_doping_per_cm3": [1e+18, 1e+19, 1e+20, 1e+21], "seebeck_coefficient_microvolt_per_K": {"300 K": [571, 378, 214, 92], "600 K": [438, 509, 320, 146], "900 K": [-123, 226, 366, 184]}, "seebeck_coefficient_with_scattering_by_density_of_states_microvolt_per_K": {"300 K": [425, 234, 92, 28], "600 K": [-287, 346, 200, 65], "900 K": [-313, -290, 200, 104]}, "seebeck_coefficient_by_axis_microvolt_per_K": {"a": {"300 K": [537, 346, 198, 102], "600 K": [463, 507, 321, 155], "900 K": [-116, 242, 370, 189]}, "b": {"300 K": [634, 438, 252, 93], "600 K": [353, 526, 336, 148], "900 K": [-179, 156, 369, 185]}, "c": {"300 K": [578, 382, 204, 77], "600 K": [501, 495, 304, 132], "900 K": [-33, 298, 356, 175]}}, "conductivity_over_relaxation_time_1e18_per_ohm_m_s": {"300 K": [0.029, 0.29, 2.6, 23], "600 K": [0.03, 0.22, 2.1, 18], "900 K": [0.29, 0.29, 1.7, 15]}, "conductivity_over_relaxation_time_by_axis_1e18_per_ohm_m_s": {"a": {"300 K": [0.041, 0.39, 3.2, 26], "600 K": [0.035, 0.27, 2.6, 22], "900 K": [0.33, 0.34, 2.0, 18]}, "b": {"300 K": [0.019, 0.19, 2.1, 23], "600 K": [0.029, 0.2, 2.0, 18], "900 K": [0.35, 0.3, 1.6, 14]}, "c": {"300 K": [0.028, 0.28, 2.7, 19], "600 K": [0.025, 0.2, 1.9, 15], "900 K": [0.19, 0.22, 1.4, 12]}}, "undoped_seebeck_coefficient_microvolt_per_K": {"300 K": -382, "600 K": -204, "900 K": -160}, "undoped_seebeck_coefficient_with_scattering_by_density_of_states_microvolt_per_K": {"300 K": -842, "600 K": -460, "900 K": -308}, "undoped_seebeck_coefficient_by_axis_microvolt_per_K": {"a": {"300 K": -238, "600 K": -171, "900 K": -155}, "b": {"300 K": -669, "600 K": -297, "900 K": -208}, "c": {"300 K": -144, "600 K": -90, "900 K": -76}}, "undoped_conductivity_over_relaxation_time_1e18_per_ohm_m_s": {"300 K": 4e-05, "600 K": 0.027, "900 K": 0.31}, "undoped_conductivity_over_relaxation_time_by_axis_1e18_per_ohm_m_s": {"a": {"300 K": 4.5e-05, "600 K": 0.029, "900 K": 0.35}, "b": {"300 K": 4.6e-05, "600 K": 0.033, "900 K": 0.37}, "c": {"300 K": 2.8e-05, "600 K": 0.018, "900 K": 0.2}}, "undoped_carriers_of_each_sign_per_cm3": {"300 K": 380000000000000.0, "600 K": 3.2e+17, "900 K": 4.4e+18}, "fermi_level_below_the_valence_band_top_eV": {"300 K": [-0.09, -0.03, 0.04, 0.15], "600 K": [-0.27, -0.15, -0.03, 0.12], "900 K": [-0.36, -0.3, -0.13, 0.07]}, "conductivity_mass_in_electron_masses": {"300 K": [0.96, 0.97, 1.1, 1.2], "600 K": [1.3, 1.3, 1.3, 1.5], "900 K": [1.7, 1.7, 1.7, 1.9]}, "seebeck_mass_in_electron_masses": {"300 K": [1.8, 1.9, 2.3, 3.3], "600 K": [2.7, 2.7, 2.8, 2.9], "900 K": [2.8, 2.8, 2.8, 2.8]}, "highest_power_factor_over_relaxation_time_1e10_W_per_m_K2_s": {"300 K": 20, "600 K": 40, "900 K": 49}, "doping_at_that_power_factor_per_cm3": {"300 K": 7e+20, "600 K": 8e+20, "900 K": 1e+21}, "seebeck_coefficient_at_that_power_factor_microvolt_per_K": {"300 K": 107, "600 K": 163, "900 K": 184}, "gap_of_these_bands_eV": 0.54}, "structure": {"cell": {"a": 7.321, "b": 7.398, "c": 10.643}, "sites": [["Cu", "4e", 0, 0.25, 0.6203], ["In", "4a", 0, 0, 0], ["Hf", "4c", 0.25, 0.25, 0.25], ["S", "8h", 0, 0.0093, 0.2546], ["S", "8i", 0.2469, 0.25, 0.0085]], "relaxed_in": "r²SCAN", "starting_structure": "a calculated one from the Alexandria database"}, "ground_state": {"method": "r²SCAN", "program": "dft", "energy_above_hull_meV_per_atom": 26, "magnetic_order": "none"}, "notes_on_the_results": {"notes": ["The undoped crystal's own electrons and holes change the coefficient by 10 μV/K or more up to 10¹⁸ per cm³ at 600 K and up to 10¹⁹ at 900 K, and the second set's often at heavier doping and lower temperature too. Those values, of which some even have their sign reversed, hang on the gap, and on giving electrons and holes the same relaxation time. r²SCAN usually makes a gap too narrow. HSE06 gives these bands a gap of 1.29 eV.", "The bands have a gap of 0.54 eV, against a gap of 0.54 eV without spin–orbit coupling.", "Within 0.3 eV of their top, the valence bands have maxima at Γ (one valley), at a point near k = (0.18, 0, 0.01) (2 valleys, 0.11 eV lower) and at the zone-boundary point k = (0, 0, 1) (one valley, 0.15 eV lower). Here k is in the reciprocal axes of the conventional cell. Valleys with a barrier of under 15 meV between them count as one.", "The highest power factor is sought among the dopings of 10¹⁷ to 10²¹ per cm³ that give the coefficient the carriers' own sign, and leave the Fermi level within 0.5 eV of the gap. At 900 K it is still rising at one of those limits."]}, "run_times": {"this_property": ["r²SCAN+SOC single point with band energies, 3 runs (14 atoms, 72 k-points): from 11 s (bands at 27 k-points) to 66 s (bands at 99 k-points) on 16 vCPUs, summing to 2.1 min.", "BoltzTraP2, band interpolation and Boltzmann transport (14 atoms, 11 bands, 189 irreducible k-points): 4 s on 4 vCPUs (AMD EPYC).", "BoltzTraP2, band interpolation and search for valleys (14 atoms, 11 bands, 189 irreducible k-points): 2 s on 4 vCPUs (AMD EPYC).", "Together these used 34 vCPU-minutes."]}}